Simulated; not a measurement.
{"formula": "PrRu4Sb12", "space_group": "Im-3", "property": "plasma frequency and Fermi velocity", "method": {"name": "r²SCAN", "program": "Our DFT code and BoltzTraP2 26.3.1", "known_error": "In our tests on 28 metals, its plasma frequencies missed the measured ones by 13% in the median and were mostly too high, most of all in the magnets Fe and FeSn, at 1.7 and 2.6 times the measured."}, "notes": ["BoltzTraP2 interpolated the bands from 213 irreducible k-points. The sums over the Fermi surface are at 300 K, without spin–orbit coupling. The plasma frequency is Drude's, unscreened. All electrons are taken to have one mean free path λ, which isn't calculated. Correlations that make electrons heavier are left out.", "The remaining notes are on the crystal's structure and ground state.", "Pr is calculated as trivalent, with its 4f electrons held in the core, so their moment and levels are left out. Its PAW file is pslibrary's, regenerated with an added f projector that was set by agreement with VASP.", "The ground state's values with spin–orbit coupling are our DFT code's without it, plus the changes that VASP finds in r²SCAN, since our DFT code can't add it with our PAW files that hold 4f electrons in the core."], "structure": {"cell": {"a": 9.334}, "sites": [["Pr", "2a", 0, 0, 0], ["Ru", "8c", 0.25, 0.25, 0.25], ["Sb", "24g", 0, 0.1579, 0.341]], "relaxed_in": "r²SCAN", "starting_structure": "a calculated one from the Open Quantum Materials Database"}, "values": {"plasma_frequency_eV": 1.83, "rms_fermi_velocity_1e5_m_per_s": 2.37, "resistivity_times_mean_free_path_1e-16_ohm_m2": 39.0}, "ground_state": {"method": "r²SCAN", "program": "our DFT code", "energy_above_hull_meV_per_atom": 0, "magnetic_order_without_4f_moments": "none"}, "notes_on_the_results": {"notes": ["On their own k-mesh, these sums have 0.55 states per eV and atom at the Fermi level."]}, "run_times": {"this_property": ["Our DFT code, r²SCAN single point with band energies (17 atoms, 5×5×5 k-mesh, bands at 18 k-points): 25 s on 4 vCPUs (AMD EPYC).", "Our DFT code, r²SCAN single point with band energies, 6 runs (17 atoms, 5×5×5 k-mesh): from 11 s (bands at 35 k-points) to 60 s (bands at 320 k-points) on 16 vCPUs (AMD EPYC), summing to 3.7 min.", "BoltzTraP2, band interpolation and Boltzmann transport, 4 runs (17 atoms, 6 bands): from 2 s (18 irreducible k-points) to 3 s (83 irreducible k-points) on 4 vCPUs (AMD EPYC), summing to 9 s.", "Together these used 61 vCPU-minutes."]}}